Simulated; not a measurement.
{"formula": "C20H6F12O12S4", "space_group": "P-1", "property": "band gap", "method": {"name": "HSE06, without phonons or spin–orbit coupling, but for the values that name the coupling", "program": "dft", "known_error": ""}, "notes": ["Coordinates of k are in the reciprocal axes of the conventional cell."], "values": {"band_gap_eV": 3.1, "gap_type": "direct", "valence_top_at": "zone-boundary point k = (0.5, −0.5, 0)", "conduction_bottom_at": "zone-boundary point k = (0.5, −0.5, 0)", "least_direct_gap_eV": 3.1, "band_gap_with_spin_orbit_eV": 3.1}, "structure": {"cell": {"a": 4.87, "b": 9.333, "c": 13.952, "alpha": 102.05, "beta": 95.52, "gamma": 98.2}, "sites": [["C", "2i", 0.0025, 0.2139, 0.1453], ["C", "2i", 0.0939, 0.9564, 0.0166], ["C", "2i", 0.1059, 0.2237, 0.4435], ["C", "2i", 0.144, 0.8256, 0.9525], ["C", "2i", 0.1766, 0.1275, 0.1781], ["C", "2i", 0.2347, 0.9974, 0.1147], ["C", "2i", 0.3241, 0.5681, 0.3154], ["C", "2i", 0.3365, 0.7432, 0.9854], ["C", "2i", 0.4279, 0.9134, 0.1453], ["C", "2i", 0.4795, 0.7888, 0.0804], ["H", "2i", 0.3799, 0.6452, 0.9366], ["H", "2i", 0.3675, 0.2741, 0.8956], ["H", "2i", 0.4572, 0.0537, 0.7811], ["O", "2i", 0.0226, 0.0354, 0.6907], ["O", "2i", 0.0452, 0.6586, 0.7903], ["O", "2i", 0.1098, 0.4067, 0.8036], ["O", "2i", 0.2718, 0.4796, 0.1177], ["O", "2i", 0.3134, 0.17, 0.2746], ["O", "2i", 0.4607, 0.0389, 0.4014], ["S", "2i", 0.0987, 0.501, 0.1943], ["S", "2i", 0.2164, 0.0732, 0.3532], ["F", "2i", 0.0227, 0.167, 0.5172], ["F", "2i", 0.0997, 0.7225, 0.5986], ["F", "2i", 0.1637, 0.568, 0.3873], ["F", "2i", 0.3235, 0.3324, 0.4777], ["F", "2i", 0.4495, 0.7052, 0.32], ["F", "2i", 0.4874, 0.519, 0.6757]], "relaxed_in": "r²SCAN+rVV10", "starting_structure": "a measured one from the Crystallography Open Database"}, "ground_state": {"method": "r²SCAN+rVV10", "program": "dft", "energy_above_hull_meV_per_atom": 288, "band_gap_eV": 2.53, "magnetic_order": "none"}, "notes_on_the_results": {"notes": ["Spin–orbit coupling doesn't change the gap in r²SCAN on this structure, and so is taken not to change HSE06's."]}, "run_times": {"this_property": ["HSE06 single point with band energies (54 atoms, 20 k-points, bands at 6 k-points): 46 s on 32 vCPUs (Intel Xeon).", "r²SCAN single point, 2 runs (54 atoms): 14 s (20 k-points) and 54 s (84 k-points) on 16 vCPUs (Intel Xeon).", "r²SCAN single point with band energies, 2 runs (54 atoms, 20 k-points): 42 s (bands at 52 k-points) and 81 s (bands at 77 k-points) on 16 vCPUs (Intel Xeon).", "r²SCAN+SOC single point with band energies (54 atoms, 20 k-points, with a search for the band edges over many further k-points): 54 s on 16 vCPUs (Intel Xeon).", "Together these used 90 vCPU-minutes.", "Of these, the runs added for a study of the band edges with spin–orbit coupling (methods run: r²SCAN, r²SCAN+SOC) used 65 vCPU-minutes.", "A calculation may also rest on runs that weren't added for it."]}}